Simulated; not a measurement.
{"formula": "MnZn5", "space_group": "Cm", "property": "relaxed structure and formation energy", "method": {"name": "r²SCAN", "program": "dft", "known_error": "On magnetic metals in our tests, it missed measured formation enthalpies by 0.08 eV per atom and volumes by 2% on average. Its competing phases and elements may have used any of our builds. Put on one zero, their energies agreed within 0.13 meV per atom in nine of ten, but about one magnetic run in fifty ended in another state."}, "notes": ["A learned potential took the relaxation's first steps, and DFT finished it. No distortion of lower symmetry was looked for, except any that an order of spins or orbitals brings, so the crystal may be unstable against one.", "The hull is built from a list of measured and predicted phases of these elements, in the same method. Most of those were relaxed by a learned potential and then loosely by DFT, which in a few left the potential's cell as it was.", "In our tests the cohesive energies of 22 transition metals missed by 0.4 eV per atom on average, and a compound carries its elements' errors in proportion.", "The states at the Fermi level are averaged over about 0.1 eV.", "A label such as Zn1 counts that element's sites, in the structure's order.", "The formation energy is relative to antiferromagnetic δ-Mn (lower in r²SCAN than its usual form) and hcp Zn.", "A non-collinear magnetic order, of which none was calculated, may be lower.", "r²SCAN can give a metal moments that are too large, or that the real one lacks, and can choose the wrong order."], "structure": {"cell": {"a": 9.989, "b": 2.738, "c": 6.416, "beta": 105.42}, "sites": [["Mn", "2a", 0, 0, 0], ["Zn", "2a", 0.0514, 0, 0.6093], ["Zn", "2a", 0.3313, 0, 0.6632], ["Zn", "2a", 0.3868, 0, 0.2682], ["Zn", "2a", 0.6653, 0, 0.3321], ["Zn", "2a", 0.7196, 0, 0.9401]], "relaxed_in": "r²SCAN", "before_relaxation": {"source": "a calculated one from the Alexandria database", "space_group": "Cm", "cell": {"a": 10.24, "b": 2.706, "c": 6.456, "beta": 104.85}, "sites": [["Mn", "2a", 0, 0, 0], ["Zn", "2a", 0.0559, 0, 0.617], ["Zn", "2a", 0.3353, 0, 0.6682], ["Zn", "2a", 0.3926, 0, 0.2705], ["Zn", "2a", 0.6653, 0, 0.3307], ["Zn", "2a", 0.7201, 0, 0.9475]]}}, "values": {"formation_energy_eV_per_atom": -0.035, "energy_above_hull_meV_per_atom": 33, "cohesive_energy_eV_per_atom": 1.8, "band_gap_eV": 0.0, "states_at_fermi_level_per_eV_per_atom": 0.36, "unenhanced_sommerfeld_coefficient_mJ_per_K2_per_mol_of_atoms": 0.84, "density_g_per_cm3": 7.5, "volume_Å3_per_atom": 14.1, "magnetic_order": "antiferromagnetic", "kind_of_order_is_decided_in_this_method": true, "net_moment_μB_per_formula_unit": 0.0, "dimensions_of_bonding": 3, "is_polar": true, "nearest_neighbours_Å": {"Mn–Zn": 2.67, "Zn–Zn": 2.69}, "neighbours": {"Mn": "10 Zn at 2.67 to 2.73 Å and 2 Mn at 2.74 Å [anticuboctahedron]", "Zn1": "1 Mn at 2.69 Å and 11 Zn at 2.69 to 2.74 Å [anticuboctahedron]", "Zn2": "10 Zn at 2.69 to 2.74 Å and 2 Mn at 2.73 Å [anticuboctahedron]", "Zn3": "2 Mn at 2.67 Å and 10 Zn at 2.69 to 2.74 Å [anticuboctahedron]", "Zn4": "10 Zn at 2.69 to 2.74 Å and 2 Mn at 2.70 Å [anticuboctahedron]", "Zn5": "9 Zn at 2.69 to 2.74 Å and 3 Mn (2 at 2.70 and 1 at 2.72 Å) [anticuboctahedron]"}, "lowest_mixture_of_other_formulas": [{"formula": "MnZn3", "space_group": "Pm-3m", "share_of_atoms": 0.667, "formation_energy_eV_per_atom": -0.101, "structure_is_from": "the Materials Project"}, {"formula": "Zn", "share_of_atoms": 0.333}], "energy_above_that_mixture_meV_per_atom": 33}, "notes_on_the_results": {"notes": ["Another structure of this formula, one from Alexandria in space group Cmmm, lies 21 meV per atom below the crystal. That structure has a formation energy of −0.056 eV per atom and 13.9 Å³ per atom, and is listed with 6 atoms in its primitive cell. On its own mesh of k-points, that structure's gap is zero in r²SCAN."]}, "run_times": {"relaxation_and_ground_state": ["The learned potential PET-OMat, first guess at the structure, which DFT may not use (6 atoms): 9 s on 4 vCPUs (AMD EPYC).", "r²SCAN single point, 2 runs (6 atoms, spin-polarised): 14 s (120 k-points) and 22 s (480 k-points, light settings) on 4 vCPUs (AMD EPYC).", "r²SCAN single point, 10 runs (spin-polarised): from 10 s (12 atoms, 240 k-points, light settings) to 36 s (24 atoms, 120 k-points, light settings) on 16 vCPUs (AMD EPYC), summing to 3.1 min.", "r²SCAN relaxation, 5 runs (spin-polarised): from 20 s (6 atoms, 480 k-points, 7 steps) to 40 s (12 atoms, 560 k-points, 4 steps) on 16 vCPUs (AMD EPYC), summing to 2.4 min.", "r²SCAN single point with band energies (12 atoms, 560 k-points, bands at 360 k-points, spin-polarised): 68 s on 16 vCPUs (AMD EPYC).", "Together these used 1.8 vCPU-hours."]}}